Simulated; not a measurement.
{"formula": "Nb4NiGa", "space_group": "P4/mcc", "property": "plasma frequency and Fermi velocity", "method": {"name": "r²SCAN", "program": "The DFT code and BoltzTraP2 26.3.1", "known_error": "In our tests on 28 metals, its plasma frequencies missed the measured ones by 13% in the median and were mostly too high, most of all in the magnets Fe and FeSn, at 1.7 and 2.6 times the measured."}, "notes": ["BoltzTraP2 interpolated the bands from 1716 irreducible k-points. The sums over the Fermi surface are at 300 K, without spin–orbit coupling. The plasma frequency is Drude's, unscreened. All electrons are taken to have one mean free path λ, which isn't calculated. Correlations that make electrons heavier are left out."], "structure": {"cell": {"a": 6.268, "c": 4.995}, "sites": [["Nb", "8m", 0.1454, 0.3349, 0], ["Ni", "2a", 0, 0, 0.25], ["Ga", "2c", 0.5, 0.5, 0.25]], "relaxed_in": "r²SCAN", "starting_structure": "a calculated one from the Alexandria database"}, "values": {"plasma_frequency_eV": 2.45, "rms_fermi_velocity_1e5_m_per_s": 2.21, "resistivity_times_mean_free_path_1e-16_ohm_m2": 20.4, "lowest_plasma_frequency_eV": 2.2, "highest_plasma_frequency_eV": 2.89, "resistivity_times_mean_free_path_along_best_axis_1e-16_ohm_m2": 15.8, "resistivity_times_mean_free_path_along_worst_axis_1e-16_ohm_m2": 23.8}, "ground_state": {"method": "r²SCAN", "program": "dft", "energy_above_hull_meV_per_atom": 28, "magnetic_order": "none"}, "notes_on_the_results": {"notes": ["The plasma frequency is 2.20 eV in the ab plane and 2.89 along c, with a root mean square of 2.45. On their own k-mesh, these sums have 0.77 states per eV and atom at the Fermi level.", "The resistivity times λ is 23.8 × 10⁻¹⁶ Ω m² in the ab plane and 15.8 along c, with a harmonic mean of 20.4."]}, "run_times": {"this_property": ["r²SCAN single point with band energies (12 atoms, 250 k-points, bands at 48 k-points): 23 s on 4 vCPUs (AMD EPYC).", "r²SCAN single point with band energies, 9 runs (12 atoms, 250 k-points): from 11 s (bands at 115 k-points) to 26 s (bands at 858 k-points) on 16 vCPUs (AMD EPYC), summing to 2.8 min.", "BoltzTraP2, band interpolation and Boltzmann transport, 5 runs (12 atoms): from 3 s (11 bands, 48 irreducible k-points) to 20 s (12 bands, 1,716 irreducible k-points) on 4 vCPUs (Intel Xeon), summing to 37 s.", "Together these used 48 vCPU-minutes."]}}